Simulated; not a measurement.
{"formula": "YC2", "space_group": "I4/mmm", "property": "dilute substitutional solute", "of": {"solute": "Si"}, "method": {"name": "r²SCAN supercell, relaxed in a fixed cell and corrected for its strain", "program": "dft", "known_error": "In pure non-magnetic metals, plain r²SCAN missed 22 measured heats of solution by 0.13 eV on average and up to 0.5, 32 changes of volume by 0.6 Å³ and up to 3.8, with transition metals' the worst, and 18 bindings with a vacancy by 0.07 eV and up to 0.2, and all three heats at saturation were 0.3 to 0.7 eV too high; no compound was checked."}, "notes": ["One atom of Si took the place of one of C or Y in a supercell of 48 atoms that repeats every 9.6 Å, and the atoms were relaxed in the fixed cell. Each of two unlike sites was calculated.", "Only the kinds of vacancy beside the solute were calculated, and the host's commonest may be another.", "The remaining notes are on the crystal's structure and ground state.", "A real form can lie above another if it is made at high pressure or temperature. DFT can also misrank two forms, as r²SCAN puts rutile above anatase, and hcp Co above bcc."], "caution": "Some of these results are doubtful; see the notes after them.", "structure": {"cell": {"a": 3.676, "c": 6.186}, "sites": [["Y", "2a", 0, 0, 0], ["C", "4e", 0, 0, 0.3955]], "relaxed_in": "r²SCAN", "starting_structure": "a measured one from the Crystallography Open Database"}, "values": {"replaces": "C", "heat_of_solution_from_its_element_eV": 2.09, "chemical_potential_of_the_replaced_atom_for_that_heat_from_its_element_eV": 0.0, "heat_of_solution_at_saturation_eV": 2.69, "change_of_volume_Å3_per_solute_atom": 9.5, "strongest_binding_with_a_neighbouring_vacancy_eV": 2.08, "that_vacancy_is_of": "C"}, "ground_state": {"method": "r²SCAN", "program": "dft", "energy_above_hull_meV_per_atom": 53, "magnetic_order": "none"}, "notes_on_the_results": {"notes": ["Its heat of solution on C is 2.09 eV, counted from Si (space group Fd-3m). By these energies the host lies above a mixture of other phases, and so can't grow in equilibrium. The conditions that those would set stand in for its growth, with a chemical potential, counted from the element at 0 K, of 0.00 eV for C. The heat would be 4.54 eV on Y. At saturation the heat on C is 2.69 eV, with chemical potentials, counted from the elements at 0 K, of −0.60 eV for Si and 0.00 eV for C, in equilibrium with elemental C and solid SiC from the Materials Project. The higher the heat at saturation, the less dissolves. The host lies 53 meV per atom above its competing phases of other formulas, and is taken as level with them for the chemical potentials, which is a convention: setting them by the host and some of those phases could move a heat by many times that much.", "With the Si on C, relaxing moves the nearest atom, C, by 0.16 Å inwards. The Si ends 0.57 Å off the site, and as nearest neighbours has 1 C at 1.70 Å. By the cell's stress and the host's bulk modulus, each atom of Si would swell the crystal by 9.5 Å³, or 68% of a mean atom's volume. For the fixed cell's strain, 0.04 eV has been taken off its energy there. For a large misfit, larger cells changed the heats by up to 0.2 eV in our three tests, and may change them by more. This state has no moments, and no run started with one on the solute.", "On Y the Si would change the volume by +2.0 Å³, ends 0.93 Å off the site, and has 3 C at 1.79 to 1.89 Å.", "Its binding energy with a vacancy of C at 1.29 Å is 2.08 eV, so they attract. There the Si, which is on C, moves 0.65 Å towards the empty site, which is 50% of the way. That is counted from the solute and the vacancy in cells of their own, with every cell corrected for its strain.", "A vacancy of C at 1.29 Å gains 2.08 eV beside the Si, and alone takes only 0.47 eV in the growth for which the heat of solution is given. So by these energies the Si would make its own vacancy, and dissolve more cheaply than the heat of solution says, which is for the lone atom.", "No site between the atoms was calculated. Each cell was relaxed again after the Si, or a lone vacancy's neighbour, had been pushed 0.3 Å off its place, so that no symmetry could hold it. That lowered the cell's energy by 1.36 eV for the lone Si on Y, and the results above are for that form. A lower form may still have been missed. Zero-point motion and the entropy of vibrations are left out.", "The remaining notes are on the crystal's structure and ground state.", "Another structure of this formula, one from OQMD in space group C2/m, lies 20 meV per atom below the crystal."]}, "run_times": {"this_property": ["Choice of a supercell: 2 s on 16 vCPUs (AMD EPYC).", "r²SCAN single point (3 atoms, 3,456 k-points): 6 s on 4 vCPUs (AMD EPYC).", "r²SCAN single point, 2 runs (3 atoms, 3,456 k-points): 8 to 9 s each on 4 vCPUs (AMD EPYC).", "r²SCAN single point, 5 runs (6×6×6 k-mesh): from 21 s to 93 s (both of those: 48 atoms) on 16 vCPUs (AMD EPYC), summing to 3.4 min.", "r²SCAN relaxation in a fixed cell, 12 runs (3×3×3 k-mesh): from 11 s (48 atoms, 5 steps) to 33 s (48 atoms, 6 steps) on 16 vCPUs (AMD EPYC), summing to 4.2 min.", "r²SCAN relaxation in a fixed cell (47 atoms, 3×3×3 k-mesh, 7 steps): 21 s on 16 vCPUs (AMD EPYC).", "Together these used 2.2 vCPU-hours.", "Its runs, timed or not, include those on the perfect crystal, but not any shared ones behind its elements' energies and its competing phases."]}}